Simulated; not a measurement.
{"formula": "BiInBr4", "space_group": "C2/c", "property": "orbital make-up of the electronic states", "method": {"name": "r²SCAN+rVV10, with Löwdin's projections of the states", "program": "our DFT code", "known_error": "In our tests on 61 crystals, our DFT code and VASP agreed within 0.05 eV on a centre and 1 point on a share nine times in ten, but another choice of orbitals often changes a share by 10 to 60% of itself, and typically moves a centre by 0.1 eV, or by 0.3 for an early metal's d and 0.7 for a metal's p."}, "notes": ["Our DFT code projects the states on free atoms' orbitals, made orthogonal by Löwdin's method, and our own script averages over energy, so counts and shares are approximate.", "A shell's centre is the mean energy of the middle 80% of its filled states, over all its element's atoms, and its marks are the means around their 10% and 90% points. Its count includes its share of the bonds, so a formally empty shell has one too.", "Energies are from the valence-band top, and states are counted down to −17 eV. A shell may have gaps between its marks, so its centre is a mean and needn't be a level. Weight in a distant band can pull a mark far out, and the centre too.", "The shares of the highest filled and the lowest empty state are means over any states that are degenerate with them. Those within 0.3 eV can differ, since a flatter band nearby can outweigh that state.", "The rest of the states lies in shells that aren't named, such as most elements' outer s, or in no orbital, as between the atoms.", "These states are calculated without spin–orbit coupling, which would split Bi 6p, Br 4p and In 5p.", "The remaining notes are on the crystal's structure and ground state.", "Without spin–orbit coupling, the gap in r²SCAN+rVV10 of a compound of Pb, Bi or Po can be far wider than the real one, as it is in PbTe and Bi₂Te₃.", "With spin–orbit coupling a gap in r²SCAN+rVV10 is usually too narrow, so it needn't be nearer the real one than the gap without."], "caution": "The crystal's structure or ground state is in some doubt; see the notes after the results.", "values": {"filled_shells": {"Bi 6s": {"electrons_per_atom": 2.0, "centre_eV": -10.28, "lower_mark_eV": -13.5, "upper_mark_eV": -3.8}, "Bi 6p": {"electrons_per_atom": 2.0, "centre_eV": null, "lower_mark_eV": null, "upper_mark_eV": -3.1}, "In 5s": {"electrons_per_atom": 1.9, "centre_eV": -2.31, "lower_mark_eV": -4.6, "upper_mark_eV": -0.2}, "In 5p": {"electrons_per_atom": 0.9, "centre_eV": null, "lower_mark_eV": null, "upper_mark_eV": -1.3}, "Br 4p": {"electrons_per_atom": 5.3, "centre_eV": -2.42, "lower_mark_eV": -4.2, "upper_mark_eV": -1.2}}, "shares_within_0.3_eV_of_the_valence_band_top_percent": {"Br 4p": 49, "In 5s": 45, "In 5p": 4, "Bi 6p": 1, "Bi 6s": 1, "the rest": 1}, "shares_within_0.3_eV_of_the_conduction_band_bottom_percent": {"Bi 6p": 56, "Br 4p": 23, "In 5p": 11, "In 5s": 1, "the rest": 10}, "shares_of_the_highest_filled_state_percent": {"Br 4p": 51, "In 5s": 43, "Bi 6s": 3, "In 5p": 2, "Bi 6p": 1, "the rest": 1}, "shares_of_the_lowest_empty_state_percent": {"Bi 6p": 54, "Br 4p": 21, "In 5p": 14, "the rest": 11}}, "structure": {"cell": {"a": 10.674, "b": 15.405, "c": 6.968, "beta": 130.38}, "sites": [["Bi", "4e", 0, 0.075, 0.25], ["In", "4e", 0, 0.357, 0.25], ["Br", "8f", 0.2264, 0.0544, 0.7912], ["Br", "8f", 0.1571, 0.1999, 0.1844]], "relaxed_in": "r²SCAN+rVV10", "starting_structure": "a calculated one from the Alexandria database"}, "ground_state": {"method": "r²SCAN+rVV10", "program": "our DFT code", "energy_above_hull_meV_per_atom": 100, "magnetic_order": "none"}, "notes_on_the_results": {"notes": ["Part of Bi 6p lies far down, among the s bands, which pull its lower mark down to −12.9 eV, and can pull its centre too, which comes out at −4.71 eV, so neither is given as a value.", "Part of In 5p lies far down, among the s bands, which pull its lower mark down to −14.9 eV, and can pull its centre too, which comes out at −4.73 eV, so neither is given as a value.", "The remaining notes are on the crystal's structure and ground state.", "The crystal's relaxation moved far from the starting structure."]}, "run_times": {"this_property": ["Our DFT code, r²SCAN+rVV10 single point with density of states (12 atoms, 4×4×4 k-mesh, 9×9×9 k-mesh for the density of states): 62 s on 16 vCPUs (Intel Xeon)."]}}